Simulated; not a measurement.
{"formula": "Hf2IrAu3", "space_group": "P4mm", "property": "optical response and colour of a metal", "method": {"name": "r²SCAN", "program": "dft", "known_error": "In our tests on 21 metals, its reflectance near 633 nm missed the measured one by 4 percentage points in the median, but by 19 to 28 in copper, TiN and AuAl₂, and in an earlier test by 38 in VN."}, "notes": ["The spectrum is that of independent particles, without local fields or spin–orbit coupling. The free electrons' damping isn't calculated, but taken as 0.1 eV. The transitions between bands are smeared by 0.1 eV, and their lifetimes, which would smooth peaks and dips, are left out.", "A reflectance is a flat surface's at normal incidence, and the colour is that of its mirror reflection in daylight. They and ε are means over polarisations. The film is free-standing and has that mean ε, and the sunlight is AM1.5G. The sphere is far smaller than the wavelength, and a value for a range is a mean over photon energy.", "r²SCAN puts the filled d bands of Au too high, so any transitions from them begin too low, in a true metal by some tenths of an eV.", "The lowest plasmon is taken as the first energy at which ε₁ rises through zero with an ε₂ under 2, or under 5 if that zero is sharp. The strongest peak of energy loss can lie far higher. Over 8 eV ε₁ often grazes zero, so the plasmon can be many eV wide, and another zero could have counted. Its energy hasn't been tested against measurement."], "structure": {"cell": {"a": 3.516, "c": 8.68}, "sites": [["Hf", "1a", 0, 0, 0], ["Hf", "1b", 0.5, 0.5, 0.4788], ["Ir", "1a", 0, 0, 0.3321], ["Au", "1a", 0, 0, 0.6598], ["Au", "1b", 0.5, 0.5, 0.1556], ["Au", "1b", 0.5, 0.5, 0.8281]], "relaxed_in": "r²SCAN", "starting_structure": "a calculated one from the Open Quantum Materials Database"}, "values": {"unscreened_plasma_energy_of_free_electrons_eV": 3.57, "least_unscreened_plasma_energy_over_polarisations_eV": 2.31, "polarisation_of_plasmon_and_onset": "across c", "lowest_plasmon_eV": 12.27, "interband_onset_eV": null, "reflectance_percent": {"450 nm": 49, "550 nm": 47, "633 nm": 44, "650 nm": 44}, "permittivity_at_633_nm": {"ε1": 15, "ε2": 14}, "interband_ε2": {"0.5 eV": 27, "0.75 eV": 16, "1 eV": 13, "1.25 eV": 14, "1.5 eV": 12, "2 eV": 15, "3 eV": 23, "5 eV": 13}, "colour_CIELAB": {"L*": 74, "a*": 1, "b*": -2, "C*": 2}, "sunlight_absorbed_by_an_opaque_piece_percent": 53, "daylight_through_a_10_nm_film_percent": 25, "width_of_hyperbolic_range_eV": 0.0, "absorption_of_a_small_sphere_in_water_um2_per_um3": {"400 to 700 nm": 7.9, "700 to 1350 nm": 5.3}, "mean_interband_ε2_from_800_to_2500_nm": 15}, "ground_state": {"method": "r²SCAN", "program": "dft", "energy_above_hull_meV_per_atom": 12, "magnetic_order": "none"}, "notes_on_the_results": {"notes": ["The free electrons' plasma energy is 3.57 eV (4.1 across c and 2.3 along c). The plasmon is given for light polarised across c, where the crystal conducts best. That polarisation's ε₁ first rises through zero at 0.91 eV, but with an ε₂ of 12 that is too damped to count as a plasmon. The lowest zero that is sharp, or has little loss, is the plasmon at 12.27 eV.", "Up to 8 eV, the mean ε₂ of the transitions between bands has a local peak of 23 at 3.0 eV. For light polarised across c, the ε₂ of the transitions between bands is already over 1 at 0.3 eV, the lowest energy that is looked at, so no onset is given. A clear window, in which it stays under 1 just above the plasmon, is looked for only where the plasmon lies under 5 eV.", "Between 0.5 and 5 eV, a small sphere of it in water absorbs with its most prominent peak at 0.89 eV, where its cross-section for each volume is 6.2 μm² per μm³ and ε is −1.2 + 12i for the polarisation that absorbs most. By 5 eV that cross-section has risen further, to 40. The sphere's plasmon needs ε₁ near −3.5 and a small ε₂.", "From 3.36 eV to 3.93 eV, ε₁ is negative for one polarisation and positive for another, and that is the widest of several such stretches. But to count as hyperbolic it has to be larger in size than ε₂ in both, and no such range is 0.05 eV wide. Within that stretch it comes nearest at 3.58 eV, where ε is 3.3 + 17i across c and −3.6 + 18i along c."]}, "run_times": {"this_property": ["r²SCAN single point with independent-particle optics (6 atoms, 576 k-points, 112 bands, k·p interpolation between the k-points): 74 s on 4 vCPUs (AMD EPYC)."]}}